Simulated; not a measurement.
{"formula": "LaNiPdSn2", "space_group": "P4/nmm", "property": "electric field gradients and quadrupole couplings", "method": {"name": "r²SCAN", "program": "our DFT code", "known_error": "In our tests on 74 crystals, 83 quadrupole couplings of various elements lay typically 10% from the measured ones, and within 25% four times in five, though small ones can be far off."}, "notes": ["The gradients are for atoms at rest. Vzz is the tensor's principal value of largest size. A coupling is the size of eQVzz/h, for the isotope's tabulated quadrupole moment Q (Stone, IAEA, INDC(NDS)-0833, 2021). A site's number counts its element's sites in the structure's order.", "Spin–orbit coupling is left out, which can move the gradients at and beside Sn. In our tests it moved some heavy elements' by next to nothing, and Bi's in Bi₂Se₃ by over half.", "The gradient at Pd is what is left of large parts that cancel. In our repeats of gradients over 0.3 × 10²¹ V/m² that passed our other checks, our DFT code's and VASP's sizes differed by over a quarter at 3 of 36 sites of Pd and 12 of 55 of Pt.", "The gradient at Ni is less sure than the known error says. In our repeats of gradients over 0.3 × 10²¹ V/m² that passed our other checks, our DFT code's and VASP's sizes differed by over a quarter at 17 of 48 sites of Ni and 12 of 44 of Ir, against 4% of all others."], "caution": "Some of these results are doubtful; see the notes after them.", "values": {"sites": {"La": {"Vzz_1e21_V_per_m2": 2.45, "asymmetry": 0.0, "Vzz_axis": "along c (towards a neighbouring Ni)", "isotope": "139La", "quadrupole_coupling_size_MHz": 12.2, "highest_NQR_line_MHz": 2.61}, "Ni": {"Vzz_1e21_V_per_m2": -1.28, "asymmetry": 0.0, "isotope": "61Ni", "quadrupole_coupling_size_MHz": 5.02, "highest_NQR_line_MHz": 2.51}, "Pd": {"Vzz_1e21_V_per_m2": 0.84, "asymmetry": 0.0, "isotope": "105Pd", "quadrupole_coupling_size_MHz": 13.4, "highest_NQR_line_MHz": 4.02}, "Sn1": {"Vzz_1e21_V_per_m2": -12.1, "asymmetry": 0.0}, "Sn2": {"Vzz_1e21_V_per_m2": -0.12, "asymmetry": 0.0}}}, "structure": {"origin_choice": 2, "cell": {"a": 4.546, "c": 10.326}, "sites": [["La", "2c", 0.25, 0.25, 0.2488], ["Ni", "2c", 0.25, 0.25, 0.6183], ["Pd", "2a", 0.75, 0.25, 0], ["Sn", "2b", 0.75, 0.25, 0.5], ["Sn", "2c", 0.25, 0.25, 0.8611]], "relaxed_in": "r²SCAN", "starting_structure": "a guess, made by putting other elements into another crystal's structure, and relaxing or resizing it with learned potentials"}, "ground_state": {"method": "r²SCAN", "program": "our DFT code", "energy_above_hull_meV_per_atom": 0, "magnetic_order": "none"}, "notes_on_the_results": {"notes": ["At Ni, Pd, Sn1 and Sn2, a coarser mesh of k-points may change the gradient by up to a quarter, or by 0.04 × 10²¹ V/m² where it is small."]}, "run_times": {"this_property": ["Our DFT code, r²SCAN single point with electric field gradients, 2 runs (10 atoms): 15 s (968 k-points) and 22 s (1,960 k-points) on 16 vCPUs (AMD EPYC)."]}}